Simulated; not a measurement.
{"material": "amorphous Si₆₁Mg₂₈Al₁₁ oxide", "nominal_atomic_percent": {"Al": 4.13, "Mg": 10.51, "O": 62.48, "Si": 22.89}, "how_its_cells_were_made": "The learned potential PET-MAD-S 1.6 cooled 6 melts of about 100 atoms (starting temperature 3400 to 4400 K) at 76 to 96 K/ps, with its pressure corrected to DFT's, to 45% of their starting temperature, and then to 300 K in a few ps. VASP, in r²SCAN+rVV10 without spin, then relaxed each glass's atoms and volume at 0 K. Springs kept the hot anions from pairing. So fast a quench leaves more disorder than a real glass has, and the composition may really crystallise or unmix.", "cell": "Number 5 of 6. One cell's values scatter about the glass's.", "atoms_in_the_cell": {"Al": 4, "Mg": 11, "O": 63, "Si": 23}, "structure": {"method": "A learned potential's quench, last relaxed in r²SCAN+rVV10 by our DFT code.", "cubic_cell_side_angstrom": 10.901, "positions_angstrom": {"Al": [[8.43, 1.85, 3.97], [0.24, 10.39, 10.81], [10.6, 3.54, 2.73], [6.86, 9.72, 0.17]], "Mg": [[2.19, 1.05, 6.14], [9.17, 4.89, 5.06], [5.77, 9.23, 7.86], [3.7, 3.14, 9.1], [9.29, 4.99, 8.73], [8.83, 7.79, 6.94], [1.29, 4.66, 9.74], [3.43, 1.74, 3.42], [2.49, 9.22, 8.09], [4.16, 3.27, 1.12], [3.39, 7.52, 5.53]], "O": [[9.61, 8.27, 8.75], [0.31, 3.4, 1.1], [6.82, 7.95, 6.81], [3.46, 3.88, 2.79], [8.12, 8.73, 0.97], [5.74, 8.16, 3.48], [10.57, 8.1, 0.33], [2.54, 3.11, 10.82], [10.49, 1.58, 7.13], [5.08, 3.65, 4.74], [10.43, 8.98, 5.16], [3.23, 1.63, 7.8], [5.51, 8.63, 10.87], [2.69, 4.96, 5.15], [8.85, 6.19, 0.91], [1.56, 10.09, 6.54], [6.2, 3.19, 6.99], [6.38, 6.13, 10.34], [1.05, 1.01, 10.55], [8.01, 6.16, 7.98], [6.71, 0.6, 0.19], [3.73, 0.48, 4.91], [7.28, 9.58, 9.24], [6.31, 10.19, 2.12], [6.76, 5.44, 5.79], [4.14, 10.17, 8.75], [2.91, 4.84, 8.61], [0.23, 4.25, 4.29], [6.98, 5.92, 2.85], [4.99, 3.92, 10.44], [3.86, 6.87, 9.91], [7.42, 1.58, 2.64], [9.49, 4.12, 6.87], [10.72, 3.59, 9.04], [5.18, 6.02, 7.76], [9.62, 10.6, 10.02], [4.84, 1.62, 1.95], [2.01, 8.32, 4.54], [8.03, 1.57, 7.93], [9.94, 7.63, 2.76], [0.98, 10.85, 4.15], [4.52, 6.12, 4.02], [4.45, 9.06, 6.13], [8.18, 9.07, 3.89], [6.19, 10.49, 4.63], [7.35, 3.75, 9.28], [0.23, 6.28, 9.36], [8.68, 0.86, 5.33], [10.18, 1.83, 3.2], [2.9, 7.33, 7.5], [2.1, 2.43, 4.74], [7.22, 4.14, 0.94], [10.88, 10.5, 1.68], [1.09, 9.09, 9.58], [1.71, 1.53, 2.14], [9.02, 10.19, 7.36], [4.81, 6.56, 1.47], [9.13, 6.86, 5.19], [5.51, 0.31, 6.91], [7.77, 3.32, 4.78], [5.48, 1.79, 8.97], [1.14, 3.63, 6.77], [9.09, 4.41, 2.83]], "Si": [[1.51, 3.83, 5.22], [6.46, 4.51, 10.45], [3.92, 4.6, 4.12], [10.65, 3.18, 7.48], [1.36, 2.23, 0.62], [1.1, 9.48, 5.1], [4.51, 0.71, 8.15], [5.55, 6.7, 2.9], [6.47, 3.86, 5.56], [9.04, 0.84, 6.86], [4.87, 10.49, 5.55], [9.3, 7.73, 1.27], [8.04, 5.16, 1.88], [3.67, 6.24, 8.41], [6.68, 9.46, 3.52], [6.81, 2.51, 8.31], [0.03, 7.84, 9.67], [0.43, 0.63, 2.8], [5.16, 7.1, 10.86], [6.65, 6.38, 7.15], [6.3, 0.93, 1.71], [8.85, 9.76, 8.94], [9.44, 8.1, 4.22]]}}, "density": {"method": "The volume that VASP's r²SCAN+rVV10 gave after the learned potential's quench.", "known_error": "It was 4% from the measured density (root mean square) in 45 oxide glasses and dense films.", "g_per_cm3": 2.6}, "thermal_conductivity": {"method": "Calculated by the harmonic theory of Allen and Feldman, in r²SCAN+rVV10 without spin, by our plane-wave PAW DFT code. That relaxed the cell's atoms again at its volume, to 0.003 eV/Å, and found its force constants by perturbation theory, at 500 eV and Γ. They were interpolated to 4×4×4 wavevectors, with the long-ranged forces of the Born charges. A mode's diffusivity sums its couplings to the others by the heat flux, and we gave that sum's delta function a Gaussian's standard deviation of 1.4 meV, which is four spacings of the lower half of the modes. The modes have Bose–Einstein statistics, and the structure is frozen at every temperature. Anharmonicity, the long free paths of sound waves, any electrons' heat and a film's interfaces are left out.", "known_error": "It usually reads low, and it failed its check on films. For about 55 bulk oxide glasses at room temperature, it gave a median 0.8 of the measured value, and 0.65 to 1.1 for eight in ten. About a quarter of those were measured as diffusivities, which we multiplied by our own heat capacities. For 19 oxide and nitride films the median was 0.8 too, but that range was 0.5 to 1.6, and it predicted the changes between one laboratory's films no better than assuming none. In–Zn and In–Ga–Zn oxides read 0.45 to 0.75, and no oxide of Hf or Zr could be checked. Other temperatures are nearly unchecked, and the cold values can be much lower still, as Si₃N₄'s was at 100 K.", "at_300_k_w_per_m_k": 0.967, "along_x_y_and_z_at_300_k_w_per_m_k": [0.884, 0.99, 1.03], "by_temperature_w_per_m_k": {"100 K": 0.472, "150 K": 0.669, "200 K": 0.803, "250 K": 0.898, "300 K": 0.967, "400 K": 1.06, "500 K": 1.12, "600 K": 1.15}}, "dielectric_response": {"method": "Perturbation theory in r²SCAN+rVV10 by our DFT code, on a shifted 2×2×2 mesh, with the ions' part from the harmonic modes at Γ. One soft mode can dominate that part in a cell.", "known_error": "These weren't themselves checked against measurements. In 356 oxide cells both constants were a median 2% above those of a method in VASP, whose static constant erred by about 25% against measured oxides. That one was 1.6 to 1.8 times too high for five of nine films with much La or Zr, and only 0.4 to 0.6 of the four highest measured constants, those of Nb₂O₅, SrTa₂O₆, LaLuO₃ and a bismuth borate.", "electronic_dielectric_constant": 2.42, "static_dielectric_constant": 6.5, "mean_born_charges_e": {"Al": 2.77, "Mg": 2.05, "O": -1.66, "Si": 3.09}}, "run_times": ["r²SCAN+rVV10 relaxation, perturbation theory with a field and Allen–Feldman sums in our DFT code (101 atoms): 465 s on 16 vCPUs (AMD EPYC)."]}